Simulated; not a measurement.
{"compound": "Os2(C5HF6N2)2(CO)6", "formula": "C16H2F12N4O6Os2", "g_per_mol": 954.7, "ligands_with_charges_guessed_from_their_bond_lengths": {"C5HF6N2": "FC(F)(F)c1cc(C(F)(F)F)[n-]n1, bound by 2 N to 2 metal atoms", "CO": "[C-]#[O+], bound by 1 C"}, "crystal": "The start is a measured structure (at 295 K, Chi et al., 2002, doi:10.1039/b109150f; COD 7204283). As it's used here, it's in P-42_1m and is made of molecules, with 2 C16H2F12N4O6Os2 in a primitive cell.", "method": "Plane-wave PAW DFT in VASP 6.6.1, at 520 eV, without spin–orbit coupling. rev-vdW-DF2 relaxed the crystal, with its cell and in its starting symmetry unless a mode at Γ proved clearly unstable, and the free molecule. r²SCAN-D4, r²SCAN+rVV10 and, in all but the dearest crystals, PBE0-D4 are single points on those structures. The compound is taken to stay this crystal and to evaporate whole: melting, other crystal forms, the loss of a ligand and decomposition weren't calculated, so a value doesn't show that it can be sublimed. Each molecule is in a cube that keeps it over 9 Å from its images, with a dipole correction. The crystal's k-mesh is 2×2×2 for its energies, in a primitive cell of 8.1×11.8×11.8 Å. PBE0's exact exchange is cut off at 7 Å in both phases. No other size of molecule was tried in the vapour. Every method shares rev-vdW-DF2's harmonic vibrations. The crystal has no thermal expansion or disorder, which overstates the entropy of sublimation and the pressure. The gas is ideal, with one conformer and any mirror image. Above its melting point the real pressure is the liquid's, which is lower. The vibrations come from finite differences, of 0.007 Å in the gas and 0.015 Å in the crystal, in a cell of 168 atoms at one k-point, with Phonopy and no dipole–dipole correction. Imaginary modes count as real, and none as under 8 cm⁻¹. By our own approximation, each group that can turn has a weak further spring, so that its entropy tends to a free rotor's and doesn't grow without limit.", "known_errors": ["In a check against measurements, rev-vdW-DF2 met our marks for enthalpies and temperatures, but missed our mark for changes between like compounds. They're mostly halides, carbonyls, cyclopentadienyls and β-diketonates, with no amide or alkoxide. Some vibrations, single points and gases' shapes were redone after its first scores.", "On 69 measured crystals the enthalpy's mean error was 13% in rev-vdW-DF2, 13% in r²SCAN-D4, 19% in r²SCAN+rVV10 and 11% in PBE0-D4, with biases of +8%, +3%, +17% and +3%. Part of that is the measurements', as two of one compound differ by 13% on average, in the 39 that have several. In rev-vdW-DF2 the change between 92 like pairs was off by 14 kJ/mol (81% of its mean size), with the right sign in 40 of the 53 changes of 10 kJ/mol or more.", "On 29, the kelvins at which a measured pressure is reached were off by 8%, 12%, 8% and 12%, in that order of methods, and the pressures by a mean 1.0, 1.6, 1.0 and 1.7 powers of ten. For the 16 metal-organics, hypothetical packings included, log10 of the calculated pressure over the measured one averaged +1.2, +1.9, +0.1 and +2.4, and 9 M(acac)3's entropies of sublimation were 12 to 20% too high, which r²SCAN+rVV10's high enthalpies offset.", "Hypothetical packings were off by 24% in 25 enthalpies and 15% in 6 temperatures, in rev-vdW-DF2. The worst temperature, ZrBr4's, was off by -44%.", "A second DFT program, our DFT code, repeated 44 early crystals' static energies on the same structures. It differed by a mean 1.5% in r²SCAN+rVV10, but was always lower in rev-vdW-DF2: by 4 to 7% for compounds with carbon, and by up to 18% for halides.", "In small crystals, 680 eV (six tested) or finer grids (five) moved the static energies by 0.6% at most. Another 3 Å on the least vacuum and the mesh's least repeat (eleven) moved them by up to 0.3%, or 2% in SbI3. A larger cell for the vibrations moved six crystals' entropies by up to 1.6%, and their lowest optical modes by up to 7%, but in 39 whose first cell had forces of over 0.04 eV/Å it moved the entropy by up to 6%, and in 17 of those a low mode by 10 to 58%. ", "For a random 30 early molecules of over 35 atoms, a longer search of the gas's shapes, from another seed, gained at most 0.6 kJ/mol (0.3% of the static energy). "], "spin": {"net_unpaired_electrons": "0", "about": "No other spin of the crystal's own molecule was calculated. The monomer's spin was chosen separately."}, "sublimation": [{"change": "Os2(C5HF6N2)2(CO)6, crystal → Os2(C5HF6N2)2(CO)6, gas", "static_energy_kJ_per_mol": {"rev-vdW-DF2": 123.4, "r²SCAN-D4": 125.4, "r²SCAN+rVV10": 150.0, "PBE0-D4": 117.9, "range": "32.1 kJ/mol, 25% of their mean size"}, "enthalpy_at_298_K_kJ_per_mol": {"rev-vdW-DF2": 118.7, "r²SCAN-D4": 120.7, "r²SCAN+rVV10": 145.3, "PBE0-D4": 113.2, "range": "32.1 kJ/mol, 26% of their mean size"}, "entropy_at_298_K_and_1_bar_J_per_mol_K": 252, "zero_point_change_kJ_per_mol": -3.5}, {"change": "1/2 Os2(C5HF6N2)2(CO)6, crystal → OsC8F6HN2O3 (the monomer), gas", "static_energy_kJ_per_mol": {"rev-vdW-DF2": 310.9, "r²SCAN-D4": 308.7, "r²SCAN+rVV10": 327.7, "PBE0-D4": 315.1, "range": "19.0 kJ/mol, 6% of their mean size"}, "enthalpy_at_298_K_kJ_per_mol": {"rev-vdW-DF2": 302.4, "r²SCAN-D4": 300.2, "r²SCAN+rVV10": 319.2, "PBE0-D4": 306.6, "range": "19.0 kJ/mol, 6% of their mean size"}, "entropy_at_298_K_and_1_bar_J_per_mol_K": 282, "zero_point_change_kJ_per_mol": -8.7}], "vapour_pressure_over_the_crystal": {"°C": [25, 75, 125, 175], "log10_Pa": {"r²SCAN-D4": [-3.0, 0.0, 2.3, 4.0], "r²SCAN+rVV10": [-7.3, -3.7, -0.9, 1.2], "PBE0-D4": [-1.7, 1.2, 3.3, 4.9]}, "K_at_which_it_is_133_Pa_(1_Torr)": {"rev-vdW-DF2": 387, "r²SCAN-D4": 394, "r²SCAN+rVV10": 476, "PBE0-D4": 369, "range": "107 K, 26% of their mean size"}, "share_of_the_molecules_there": {"Os2(C5HF6N2)2(CO)6": {"rev-vdW-DF2": 1.0, "r²SCAN-D4": 1.0, "r²SCAN+rVV10": 1.0, "PBE0-D4": 1.0}, "OsC8F6HN2O3 (the monomer)": {"rev-vdW-DF2": 6.5e-24, "r²SCAN-D4": 6e-23, "r²SCAN+rVV10": 3.2e-18, "PBE0-D4": 1.8e-26}}}, "parts_of_the_first_static_energy_kJ_per_mol": {"parting_the_rigid_molecules_in_rev-vdW-DF2": 127.5, "their_relaxing_in_the_gas_in_rev-vdW-DF2": -4.1, "the_D4_term_of_r²SCAN-D4": 84.6, "the_D4_term_of_PBE0-D4": 137.9}, "in_rev-vdW-DF2": {"mean_bonds_Å": {"measured": {"Os–C": 1.923, "Os–N": 2.126, "Os to Os (bridged, and perhaps no bond)": 2.746}, "relaxed_crystal": {"Os–C": 1.92, "Os–N": 2.134, "Os to Os (bridged, and perhaps no bond)": 2.788}, "gas": {"Os–C": 1.921, "Os–N": 2.137, "Os to Os (bridged, and perhaps no bond)": 2.785}}, "crystal": {"density_g_per_cm3": 2.81, "short_contacts_between_molecules_Å": {"O···C": 3.16, "O···N": 3.06, "F···F": 2.92, "Os···O": 4.19}, "lowest_optical_modes_at_Γ_cm-1": "28 33 33 33 37 39 39 41 42 42 43 51", "space_group": "P-42_1m", "hall_symbol": "P -4 2ab", "cell_Å_and_degrees": [11.812, 11.812, 8.087, 90.0, 90.0, 90.0], "fractional_sites": "Os 0.5835 0.9165 0.4619; F 0.4436 0.6181 0.8783; F 0.5218 0.6376 0.6333; F 0.5996 0.7186 0.8500; O 0.7289 0.0268 0.1922; O 0.7636 0.7364 0.5553; N 0.4561 0.8754 0.6392; C 0.6757 0.9850 0.2962; C 0.6956 0.8044 0.5275; C 0.3249 0.8249 0.8263; C 0.4271 0.7954 0.7509; C 0.4976 0.6925 0.7786; H 0.2795 0.7795 0.9223"}, "gas": {"Os2(C5HF6N2)2(CO)6": {"search": "The learned potential OrbMol-v2 relaxed 40 shaken starts, with any groups turned, and no other isomer tried. DFT relaxed the shape that it has in the crystal's start, and the potential's lowest. They ended within 0.3 kJ/mol.", "ligand_atoms_at_bonding_distance": "Os has 3 C and 2 N (×2)", "dipole_D": 1.15, "symmetry_within_0.3_Å": {"symmetry_number": 2}, "lowest_modes_cm-1": "18 31 36 41 49 50 50 50 51 62 71 76", "structure_Å": "Os 0.042 -0.228 -1.624; Os 1.453 0.162 0.745; F -3.712 3.330 -1.511; F -2.204 2.469 -2.864; F -3.598 1.153 -1.797; F -0.979 4.086 3.082; F 1.044 3.368 2.594; F -0.368 2.046 3.631; F -3.429 -3.892 -0.490; F -1.978 -3.327 -2.045; F -3.480 -1.877 -1.369; F -0.696 -3.136 4.102; F 1.271 -2.428 3.413; F -0.249 -0.984 4.059; O 1.796 -2.523 -2.647; O 1.626 1.822 -3.261; O -2.037 -0.630 -3.898; O 3.343 2.297 -0.375; O 3.513 -2.048 0.239; O 2.456 0.612 3.651; N -0.883 1.326 -0.486; N -0.200 1.515 0.663; N -0.774 -1.472 -0.090; N -0.090 -1.283 1.058; C 1.128 -1.652 -2.272; C 1.022 1.040 -2.652; C -1.329 -0.475 -2.997; C 2.636 1.487 0.059; C 2.741 -1.206 0.440; C 2.002 0.446 2.601; C -1.879 3.004 0.624; C -1.650 -2.849 1.451; C -1.901 2.216 -0.527; C -0.786 2.525 1.346; C -1.719 -2.415 0.127; C -0.605 -2.106 2.000; C -2.852 2.290 -1.672; C -0.273 3.003 2.661; C -2.650 -2.875 -0.943; C -0.071 -2.161 3.391; H -2.554 3.807 0.893; H -2.264 -3.595 1.939"}, "OsC8F6HN2O3 (the monomer)": {"search": "The learned potential OrbMol-v2 relaxed 40 shaken starts, with its groups turned and its ligands swung about the metal. DFT relaxed the shape that it has in the crystal's start, and the potential's lowest. They ended within 0.3 kJ/mol. A longer search with the potential, from another seed, then proposed a form. DFT relaxed that, which gained under 0.3 kJ/mol, if anything.", "net_unpaired_electrons": 1, "ligand_atoms_at_bonding_distance": "Os has 3 C and 2 N", "dipole_D_in_r²SCAN": 0.96, "symmetry_within_0.3_Å": {"symmetry_number": 1}, "lowest_modes_cm-1": "14 14 26 31 36 76 78 85 91 98 98 146", "structure_Å": "Os -0.788 -0.830 -0.430; F 2.986 3.314 -1.287; F 2.939 1.312 -2.201; F 1.238 2.670 -2.463; F 1.343 2.209 3.856; F 1.035 0.031 3.759; F -0.671 1.385 3.515; O 0.603 -3.557 -0.572; O -1.999 -1.228 -3.200; O -3.277 -2.088 0.802; N 0.684 0.704 -0.352; N 0.282 0.434 0.905; C 0.221 -2.463 -0.459; C -1.557 -1.084 -2.134; C -2.338 -1.609 0.312; C 1.738 2.126 1.012; C 1.560 1.722 -0.319; C 0.900 1.277 1.749; C 2.180 2.254 -1.568; C 0.651 1.225 3.220; H 2.376 2.918 1.386"}}}, "run_times": ["r²SCAN single point on a molecule, to choose its spin, in VASP, 3 runs (21 to 42 atoms): 89 to 150 s each on 16 vCPUs (AMD EPYC, Intel Xeon).", "rev-vdW-DF2 relaxation of a crystal and its cell in VASP (84 atoms): 982 s on 16 vCPUs (AMD EPYC).", "rev-vdW-DF2 force constants of a crystal by finite differences in VASP, 3 runs (168 atoms): 3,303 to 4,180 s each on 16 vCPUs (AMD EPYC).", "phonons and free energies from the force constants, in Phonopy (84 atoms): 3 s on 4 vCPUs (Intel Xeon).", "single points on a crystal, up to r²SCAN+rVV10, in VASP (84 atoms): 417 s on 16 vCPUs (AMD EPYC).", "single points on a crystal, up to PBE0, in VASP (84 atoms): 5,269 s on 16 vCPUs (AMD EPYC).", "rev-vdW-DF2 single point on a molecule in its crystal's shape, in VASP (42 atoms): 218 s on 16 vCPUs (AMD EPYC).", "a search of a molecule's shapes, with the learned potential OrbMol-v2, 4 runs (21 to 42 atoms): 57 to 293 s each on 8 vCPUs (AMD EPYC, Intel Xeon).", "rev-vdW-DF2 relaxation of a molecule in VASP, 5 runs (21 to 42 atoms): 1,446 to 3,134 s each on 16 vCPUs (AMD EPYC, Intel Xeon).", "rev-vdW-DF2 force constants of a molecule by finite differences in VASP, 4 runs (21 to 42 atoms): 2,298 to 2,461 s each on 16 vCPUs (AMD EPYC, Intel Xeon).", "single points on a molecule, up to r²SCAN+rVV10, in VASP, 2 runs (21 to 42 atoms): 727 to 1,177 s each on 16 vCPUs (AMD EPYC, Intel Xeon).", "single points on a molecule, up to PBE0, in VASP, 2 runs (21 to 42 atoms): 480 to 2,190 s each on 16 vCPUs (AMD EPYC)."]}